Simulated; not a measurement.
{"step": "CH3OH* → CH3O* + H*", "face": "Mo(111)", "about": "Part of a network of reactions for the thermal atomic layer deposition of Mo on itself. The slab was cut from the crystal at rev-vdW-DF2's lattice (a = 3.149 Å), and is 9.7 Å thick, with its lowest 50% of atoms held. In rev-vdW-DF2 its surface energy is 8% above that of the lowest face that was tried, (110). In rev-vdW-DF2's tests of this slab with Cl, CO and an adatom, a finer k-mesh than the energies' moved an energy of adsorption by up to 0.03 eV (1.5%), a wider cell (where the site was the same) by 0.010 eV (0.6%), and more held layers by 0.06 eV (3.7%), where the percentages are of those energies' mean size.", "method": "Plane-wave PAW DFT in our DFT code. rev-vdW-DF2 made the structures and vibrations, from starts that learned potentials proposed, and r²SCAN+rVV10, optB88-vdW and RPBE are single points on those structures. optB88-vdW is close kin to rev-vdW-DF2, so their agreement shows little, and RPBE has no dispersion, so it binds large fragments too weakly. A star marks what is adsorbed. Each fragment is alone in its cell on a clean face, where a film that grows is crowded and rough. Energies are electronic, with no zero-point energy unless they say so. The slab is Mo84, with its lowest 42 atoms held, in a cell of 1.20 nm² by 27.5 Å, with a dipole correction. Its k-mesh is 2×2 shifted for structures and 3×3 shifted for energies, which are extrapolated from a Gaussian smearing of 0.2 eV. Each energy had a search for lower electronic states. rev-vdW-DF2's also tested for a magnet, and the other methods have spin only where it found one. Wavenumbers are with the slab held still, so by the reduced mass the stretch of a bond to one of its atoms is too low, by up to about half where that atom is much the lighter. Reactants and products are each at their lowest found, and apart, from runs that aren't among those timed here. Free molecules and solids were relaxed in rev-vdW-DF2 too, in cells and meshes of their own, and each method has one cutoff for them and the slab. Atoms count as bonded within 1.22 times the sum of their covalent radii plus 0.1 Å, and hollows of different stacking aren't told apart.", "search": "The learned potential PET-MAD began 18 scans and 40 guesses with the bonds half made, and refined the lowest, which it also tried at 24 other places. Another learned potential climbed from 32 copies of the lowest tops. DFT tried 4 of the lowest paths, and a lower one may exist. Moves between sites and conformers are taken to be faster than the step. One calculator jumped between all these structures, which is the likely cause of any warning on its trajectory's energy.", "known_errors": ["Against 15 barriers of small molecules on Ru, Rh, Ir and NiAl, derived from measurements (three are those of functionals that match molecular beams, one of them RPBE), the mean absolute error was 0.41 eV (46% of the mean size) in rev-vdW-DF2, 0.50 (55%) in r²SCAN+rVV10, 0.35 (39%) in optB88-vdW and 0.16 (18%) in RPBE. On average rev-vdW-DF2 put the 7 from the gas 0.56 eV (77%) too low, the 5 splittings on the surface 0.29 eV (31%) too low and the 3 recombinations 0.28 eV (22%) too high. In rev-vdW-DF2, 29 differences between them of over 0.2 eV (0.87 on average) were 58% off, and 86% had the right sign. So rev-vdW-DF2 missed our pass mark (0.2 eV and 25%, with differences under 50% off and 85% right in sign). RPBE met it. Trends between faces are barely tested. No measured case had a halogen, a precursor or a large ligand, or was on Mo or a silicide.", "A random 162 steps were searched again on PET-MAD alone, about three times as hard and from another seed. In rev-vdW-DF2 its top was over 0.1 eV lower (about 14% of a typical barrier) in 24, and that much higher in 11. Only 10 of the lower ones were converged saddles that lead to the products, and those were at most 0.5 eV lower.", "As a test of the program alone, VASP made r²SCAN+rVV10 single points on the same structures for 1099 steps of smaller fragments without spin. Its barriers differed from our DFT code's by a mean 0.004 eV (0.6% of their mean size), and by at most 0.03."], "outcome": "The top is a saddle that was converged on DFT's forces, with a negative curvature along its mode. DFT relaxations from its two sides gave the structures before and after it. Those could stop at 0.05 eV/Å, so either may be a shelf and no true minimum.", "top_above_the_reactants_eV": {"rev-vdW-DF2": 0.43, "r²SCAN+rVV10": 0.49, "optB88-vdW": 0.43, "RPBE": 0.54, "range": "0.11 eV, 23% of their mean size (0.06 eV without RPBE)"}, "top_above_the_free_molecule_eV": {"rev-vdW-DF2": -0.48, "r²SCAN+rVV10": -0.54, "optB88-vdW": -0.49, "RPBE": 0.15, "range": "0.69 eV, 166% of their mean size (0.06 eV without RPBE)", "signs": "differ, but only by RPBE's"}, "reaction_energy_eV": {"rev-vdW-DF2": -1.11, "r²SCAN+rVV10": -1.26, "optB88-vdW": -1.16, "RPBE": -0.92, "range": "0.34 eV, 31% of their mean size (0.15 eV without RPBE)", "signs": "agree"}, "rates": {"about": "By transition-state theory, at kT/h over the highest in free energy of the top and the two sides, with no tunnelling, diffusion or count of equivalent paths. Where two fragments meet, a constant is per site, and is to be multiplied by both coverages. The adsorbate's atoms vibrate harmonically on a rigid slab, with imaginary modes and those under 50 cm⁻¹ raised to that, which understates the entropy of what is loosely bound.", "°C": [200, 300, 400], "forward": {"rev-vdW-DF2_zero_point_change_to_the_top_eV": -0.2, "rev-vdW-DF2_prefactor_over_the_top_at_300_°C_per_s": "6.1e+12", "log10_rate_constant_per_s": {"rev-vdW-DF2": [10.4, 10.8, 11.2], "r²SCAN+rVV10": [9.7, 10.3, 10.7], "optB88-vdW": [10.3, 10.8, 11.1], "RPBE": [9.2, 9.9, 10.4], "range": [1.2, 0.9, 0.8], "range_without_RPBE": [0.7, 0.5, 0.5]}}, "backward": {"rev-vdW-DF2_zero_point_change_to_the_top_eV": -0.06, "rev-vdW-DF2_prefactor_over_the_top_at_300_°C_per_s": "2.2e+13", "log10_rate_constant_per_s": {"rev-vdW-DF2": [-2.5, 0.3, 2.3], "r²SCAN+rVV10": [-4.7, -1.5, 0.7], "optB88-vdW": [-3.1, -0.2, 1.9], "RPBE": [-1.7, 1.0, 2.9], "range": [3.0, 2.5, 2.2], "range_without_RPBE": [2.2, 1.8, 1.6]}}, "from_the_gas": {"about": "Of an ideal gas that is trapped at every collision, and then either leaves or takes this step, on 15 sites a nm².", "collisions_per_site_and_s_at_10_Pa": [14000.0, 13000.0, 12000.0], "log10_chance_per_collision": {"rev-vdW-DF2": [0.0, 0.0, 0.0], "r²SCAN+rVV10": [0.0, 0.0, 0.0], "optB88-vdW": [0.0, 0.0, 0.0], "RPBE": [-3.2, -3.0, -2.9], "range": [3.2, 3.0, 2.9], "range_without_RPBE": [0.0, 0.0, 0.0]}}}, "in_rev-vdW-DF2": {"apart": {"CH3OH*": "O to 1 Mo", "CH3O*": "O to 2 Mo", "H*": "H to 2 Mo"}, "along_the_path": {"before": {"eV_against_the_top_on_the_structures_mesh": -0.39, "parting_O5–H6_Å": 0.99, "bonded": "O to 1 Mo"}, "top": {"eV_against_the_top_on_the_structures_mesh": 0.0, "parting_O5–H6_Å": 1.31, "bonded": "O to 1 Mo; H to 1 Mo"}, "after": {"eV_against_the_top_on_the_structures_mesh": -1.49, "parting_O5–H6_Å": 3.24, "bonded": "O to 1 Mo; H to 2 Mo"}}, "at_the_top": {"bonds_to_the_slab_Å": {"O5–Mo(s)": [2.11], "H6–Mo(s)": [2.08]}, "own_bonds_Å": {"C1–H2": 1.1, "C1–H3": 1.11, "C1–H4": 1.1, "C1–O5": 1.43}, "bader_charge_e": -0.47, "bader_charges_e": {"C1": 0.47, "H2": 0.02, "H3": -0.01, "H4": 0.02, "O5": -1.05, "H6": 0.08}, "work_function_eV": {"clean": 4.27, "with_it": 4.05}, "d_band_centre_of_the_bonded_atoms_when_clean_eV": -0.15, "largest_move_of_a_slab_atom_Å": 0.09, "wavenumbers_cm-1": "1363i 55 76 97 156 178 360 739 970 1019 1118 1138 1398 1419 1432 2865 2964 3007", "structure_Å": "C1 0.00 0.00 2.83; H2 0.20 -0.62 3.71; H3 0.93 0.51 2.51; H4 -0.75 0.77 3.08; O5 -0.49 -0.83 1.77; H6 0.48 -1.45 1.14; Mo(s) -1.58 -0.19 0.08; Mo(s) 1.00 -0.70 -0.72"}}, "notes": ["No barrier was sought between the gas and its adsorbed state."], "run_times": ["a search for a fragment's poses with the learned potential PET-MAD (90 atoms): 137 s on 16 vCPUs (AMD EPYC).", "a search for a step's saddles with the learned potential PET-MAD (90 atoms): 1,659 s on 16 vCPUs (Intel Xeon).", "rev-vdW-DF2 search for a saddle and its ends in our DFT code, with the learned potential PET-MAD choosing the steps, 2 runs (90 atoms): 695 to 3,565 s each on 16 vCPUs (AMD EPYC, Intel Xeon).", "rev-vdW-DF2 relaxation of a slab in our DFT code (84 atoms): 71 s on 16 vCPUs (Intel Xeon).", "rev-vdW-DF2 single point on a slab in our DFT code, with a search for lower electronic states, 3 runs (84 to 90 atoms): 73 to 1,678 s each on 16 vCPUs (AMD EPYC, Intel Xeon).", "r²SCAN+rVV10 single point on a slab in our DFT code, with a search for lower electronic states, 2 runs (84 to 90 atoms): 220 to 289 s each on 16 vCPUs (AMD EPYC).", "optB88-vdW single point on a slab in our DFT code, with a search for lower electronic states, 2 runs (84 to 90 atoms): 70 to 252 s each on 16 vCPUs (AMD EPYC, Intel Xeon).", "RPBE single point on a slab in our DFT code, with a search for lower electronic states, 2 runs (84 to 90 atoms): 68 to 80 s each on 16 vCPUs (AMD EPYC).", "searches for saddles and their ends with a learned potential, and not DFT (90 atoms): 23 s on one shared H100.", "rev-vdW-DF2 force constants of an adsorbate by finite differences in our DFT code (90 atoms): 1,500 s on 16 vCPUs (Intel Xeon)."]}